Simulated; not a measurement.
{"formula": "Zr12AgIn3", "space_group": "P4/mmm", "property": "relaxed structure and formation energy", "method": {"name": "r²SCAN", "program": "dft", "known_error": "On alloys and other crystals with few anions or none in our tests, it missed measured formation enthalpies by 0.05 eV per atom and volumes by 1.5% on average. Its competing phases and elements may have used any of our builds. Put on one zero, their energies agreed within 0.13 meV per atom in nine of ten, but about one magnetic run in fifty ended in another state."}, "notes": ["A learned potential took the relaxation's first steps, and DFT finished it. No distortion of lower symmetry was looked for, except any that an order of spins or orbitals brings, so the crystal may be unstable against one.", "The hull is built from a list of measured and predicted phases of these elements, in the same method. Most of those were relaxed by a learned potential and then loosely by DFT, which in a few left the potential's cell as it was.", "In our tests the cohesive energies of 22 transition metals missed by 0.4 eV per atom on average, and a compound carries its elements' errors in proportion.", "The states at the Fermi level are averaged over about 0.1 eV.", "A label such as Zr1 counts that element's sites, in the structure's order.", "The formation energy is relative to ω-Zr (lower in r²SCAN than its usual form), fcc Ag and tetragonal In.", "Our list of phases has no other structure of this formula, so none was compared."], "values": {"formation_energy_eV_per_atom": -0.211, "energy_above_hull_meV_per_atom": 30, "cohesive_energy_eV_per_atom": 5.11, "band_gap_eV": 0.0, "states_at_fermi_level_per_eV_per_atom": 0.95, "unenhanced_sommerfeld_coefficient_mJ_per_K2_per_mol_of_atoms": 2.25, "density_g_per_cm3": 7.29, "volume_Å3_per_atom": 22.02, "magnetic_order": "none", "dimensions_of_bonding": 3, "is_polar": false, "nearest_neighbours_Å": {"Zr–Ag": 3.11, "Zr–Zr": 3.11, "Zr–In": 3.15}, "neighbours": {"Zr1": "8 Zr at 3.11 Å and 4 Ag at 3.15 Å [cuboctahedron]", "Zr2, Zr3 and Zr5": "4 In at 3.15 to 3.17 Å and 8 Zr at 3.15 to 3.17 Å [cuboctahedron]", "Zr4": "8 Zr (2 at 3.11 and 6 at 3.15 Å), 2 Ag at 3.11 Å and 2 In at 3.15 Å [cuboctahedron]", "Ag": "12 Zr (8 at 3.11 and 4 at 3.15 Å) [cuboctahedron]", "In1 and In2": "12 Zr at 3.15 to 3.17 Å [cuboctahedron]"}, "lowest_mixture_of_other_formulas": [{"formula": "Zr3In", "space_group": "Pm-3m", "share_of_atoms": 0.75, "formation_energy_eV_per_atom": -0.298, "structure_is_from": "the Materials Project"}, {"formula": "Zr2Ag", "space_group": "I4/mmm", "share_of_atoms": 0.188, "formation_energy_eV_per_atom": -0.097, "structure_is_from": "the Materials Project"}, {"formula": "Zr", "share_of_atoms": 0.062}], "energy_above_that_mixture_meV_per_atom": 30}, "structure": {"cell": {"a": 4.45, "c": 17.794}, "sites": [["Zr", "1a", 0, 0, 0], ["Zr", "1b", 0, 0, 0.5], ["Zr", "2g", 0, 0, 0.2476], ["Zr", "4i", 0, 0.5, 0.1225], ["Zr", "4i", 0, 0.5, 0.3744], ["Ag", "1c", 0.5, 0.5, 0], ["In", "1d", 0.5, 0.5, 0.5], ["In", "2h", 0.5, 0.5, 0.2474]], "relaxed_in": "r²SCAN", "before_relaxation": {"source": "a calculated one from the Alexandria database", "space_group": "P4/mmm", "cell": {"a": 4.461, "c": 17.807}, "sites": [["Zr", "1a", 0, 0, 0], ["Zr", "1b", 0, 0, 0.5], ["Zr", "2g", 0, 0, 0.2478], ["Zr", "4i", 0, 0.5, 0.1227], ["Zr", "4i", 0, 0.5, 0.3744], ["Ag", "1c", 0.5, 0.5, 0], ["In", "1d", 0.5, 0.5, 0.5], ["In", "2h", 0.5, 0.5, 0.2478]]}}, "notes_on_the_results": {"notes": ["The relaxed crystal is itself among the listed phases, one from Alexandria.", "No lower state came from starting with parallel or opposed spins."]}, "run_times": {"relaxation_and_ground_state": ["The learned potential PET-MAD, first guess at the structure, which DFT may not use (16 atoms): 10 s on 4 vCPUs (Intel Xeon).", "r²SCAN single point, 17 runs (16 atoms): from 28 s (128 k-points, light settings) to 1.7 min (98 k-points, spin-polarised, light settings) on 4 vCPUs (Intel Xeon), summing to 15 min.", "r²SCAN single point, 4 runs: from 16 s (16 atoms, 98 k-points, spin-polarised, light settings) to 34 s (32 atoms, 64 k-points, spin-polarised, light settings) on 16 vCPUs (Intel Xeon), summing to 1.8 min.", "r²SCAN relaxation (16 atoms, 144 k-points, 5 steps): 14 s on 16 vCPUs (Intel Xeon).", "r²SCAN single point with band energies (16 atoms, 243 k-points, bands at 77 k-points): 21 s on 16 vCPUs (Intel Xeon).", "Together these used 99 vCPU-minutes."]}}